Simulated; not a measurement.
{"material": "amorphous C₆₇B₂₆Si₇ at 3.052 g/cm³", "family": "covalent amorphous films", "design": {"base": "C", "second": "B", "second_percent": 26, "third": "Si", "third_percent": 7, "fourth": null, "fourth_percent": 0, "packing": 102}, "nominal_atomic_percent": {"B": 26.0, "C": 67.0, "Si": 7.0}, "method": "One cell of this glass, which learned potentials quenched from the melt and DFT then relaxed. One cell's values scatter about the glass's. Springs hindered gas molecules from forming while it was hot, and where there is Si they also hinder any O from bonding to C or H. The density is an input. So fast a quench leaves far more dangling bonds than a real film has, and the composition may really crystallise or unmix. VASP then calculated the cells in r²SCAN+rVV10 at one k-point, without spin. A cell counts as relaxed if no force is over 0.15 eV/Å. A learned potential proposes how the ions follow a strain or a field, and directions in which it slides are pinned. That can leave one cell's modulus a fifth too high. The moduli are Voigt's averages, an upper bound. Neighbours are counted within 0.4 Å of the sum of their covalent radii but not across four-membered rings, and their means are over the atoms other than hydrogen. The mean bond length averages each kind of bond's median, and leaves out bonds to hydrogen. The formation energy is from the elements' crystals and molecules, whose runs had their own cutoff and k-meshes, with no correction. The electrons' responses are plain r²SCAN's. The spectrum is of independent electrons on a finer mesh, with the empty bands raised by HSE06's shift. The index is at 633 nm, from ε∞ in a finite field, with that spectrum's dispersion. A defect's absorption can pull a cell's index below √ε∞.", "check_against_measurements": {"summary": "Against measurements on deposited films, at their measured densities, this method's mean error, and its root-mean-square error in a change, were: Young's modulus 15% high and 31% (9 cases, and 4 with no value); index 31% high and 76% (10 cases, and 7 with no value); dielectric constant κ 4% low and 23% (13 cases, and 1 with no value). Over amorphous materials of all sorts, they were 1% high and 2% for 50 bond lengths, and 1% high and 13% for 53 coordination numbers. The index did no better than predicting no change. No formation energy or thermal conductivity was compared.", "properties": {"Young's modulus": {"bar": "missed, with an error in a change of 31%, against a bar of 22% and 143% for predicting no change", "least_change_taken_as_resolved": "37%"}, "dielectric constant κ": {"bar": "missed, with an error in a change of 23%, against a bar of 15% and 40% for predicting no change", "least_change_taken_as_resolved": "27%"}, "mean bond length": {"bar": "missed, with an error in a change of 2.7% among films, against a bar of 2% and 22% for predicting no change", "least_change_taken_as_resolved": "4%"}, "mean coordination number": {"bar": "missed, with an error in a change of 13% (15% among films), against a bar of 10% and 69% for predicting no change", "least_change_taken_as_resolved": "17%"}}, "failed": {"refractive index": "an error in a change of 76%, against a bar of 3.5% and 18% for predicting no change"}}, "atoms_in_the_cell": {"B": 26, "C": 67, "Si": 7}, "density_g_per_cm3": 3.052, "youngs_modulus_gpa": 478.69, "mean_coordination": 3.96, "mean_bond_length_angstrom": 1.636, "formation_energy_ev_per_atom": 0.525, "pressure_gpa": 13.905, "bulk_modulus_gpa": 301.055, "shear_modulus_gpa": 193.803, "failures": [], "structure_from_the_learned_potential": {"cubic_cell_side_angstrom": 8.869, "positions_angstrom": {"B": [[4.235, 7.95, 3.691], [5.103, 5.413, 8.072], [4.443, 7.546, 6.339], [7.661, 5.663, 0.176], [7.303, 2.127, 8.021], [2.54, 5.697, 0.47], [0.649, 1.04, 8.693], [2.914, 0.791, 2.615], [1.257, 1.997, 4.51], [3.014, 3.499, 5.465], [1.3, 5.952, 5.226], [8.73, 5.322, 6.014], [8.355, 8.016, 3.281], [4.054, 4.09, 3.596], [0.631, 7.357, 0.364], [0.396, 1.411, 2.185], [6.121, 0.818, 6.014], [7.91, 3.058, 4.008], [4.988, 0.884, 8.211], [3.737, 1.227, 6.573], [0.109, 5.437, 2.807], [5.515, 5.307, 5.421], [6.604, 0.6, 3.322], [7.486, 4.482, 6.76], [3.71, 3.074, 6.991], [3.601, 7.223, 2.348]], "C": [[7.791, 1.611, 1.365], [2.857, 1.933, 7.679], [7.379, 0.012, 5.449], [8.73, 6.804, 5.504], [1.345, 1.712, 7.468], [7.9, 3.05, 1.244], [1.945, 7.911, 8.338], [3.306, 4.403, 0.97], [2.859, 6.135, 4.577], [1.226, 2.583, 1.263], [1.273, 6.433, 2.603], [7.113, 8.519, 0.009], [3.966, 1.326, 1.591], [5.046, 2.227, 4.65], [7.791, 6.954, 4.366], [1.515, 0.145, 2.037], [5.542, 3.221, 0.846], [3.528, 7.475, 4.954], [5.766, 2.379, 8.334], [4.559, 0.198, 0.688], [3.695, 1.938, 5.076], [3.055, 4.598, 2.53], [6.53, 7.674, 4.802], [3.788, 4.924, 4.944], [0.254, 4.984, 0.402], [1.165, 6.053, 1.032], [0.723, 2.935, 6.88], [6.418, 4.835, 4.143], [7.592, 5.916, 2.382], [5.993, 2.404, 5.736], [4.043, 6.518, 7.529], [0.718, 4.486, 4.971], [1.435, 8.789, 0.537], [3.15, 6.988, 8.641], [2.669, 1.416, 4.074], [7.262, 5.796, 3.752], [7.909, 0.525, 4.089], [5.809, 6.891, 5.788], [7.373, 2.891, 5.551], [5.173, 2.92, 3.339], [5.442, 5.576, 1.282], [5.82, 4.556, 6.854], [1.398, 3.264, 5.508], [6.099, 7.732, 2.101], [0.235, 4.162, 3.62], [8.05, 2.912, 6.843], [1.053, 7.914, 3.02], [7.551, 7.334, 2.02], [8.811, 1.671, 3.769], [5.047, 6.847, 1.548], [0.216, 3.597, 0.905], [6.027, 0.013, 1.127], [5.74, 8.222, 3.579], [5.317, 3.113, 7.066], [2.666, 6.038, 2.974], [6.808, 5.193, 1.439], [3.95, 7.653, 0.875], [7.951, 0.977, 8.804], [6.447, 1.223, 1.916], [6.503, 3.615, 3.256], [6.752, 3.774, 1.651], [4.912, 0.254, 6.795], [6.731, 5.504, 7.808], [5.163, 2.176, 1.961], [4.746, 4.523, 0.603], [7.947, 7.371, 0.555], [8.349, 8.018, 6.374]], "Si": [[1.997, 8.509, 4.637], [1.169, 8.74, 6.785], [1.674, 3.364, 2.852], [3.215, 5.033, 6.814], [2.91, 2.538, 0.565], [6.852, 7.332, 7.314], [1.013, 4.718, 7.539]]}}, "structure_relaxed_by_dft": {"cubic_cell_side_angstrom": 8.869, "positions_angstrom": {"B": [[4.235, 7.944, 3.722], [5.082, 5.383, 8.03], [4.437, 7.543, 6.355], [7.649, 5.308, 0.118], [7.294, 2.202, 8.024], [2.517, 5.682, 0.508], [0.653, 1.106, 8.74], [2.895, 0.788, 2.576], [1.246, 1.94, 4.578], [3.002, 3.51, 5.491], [1.249, 6.039, 5.205], [8.805, 5.359, 6.031], [8.348, 8.021, 3.273], [4.106, 4.139, 3.574], [0.593, 7.289, 0.298], [0.379, 1.381, 2.206], [6.135, 0.809, 6.057], [7.898, 3.047, 4.034], [4.988, 0.877, 8.216], [3.721, 1.167, 6.546], [0.153, 5.437, 2.772], [5.514, 5.324, 5.405], [6.585, 0.613, 3.315], [7.476, 4.521, 6.621], [3.701, 3.036, 6.967], [3.574, 7.235, 2.373]], "C": [[7.807, 1.594, 1.4], [2.862, 1.918, 7.664], [7.371, 0.034, 5.476], [8.75, 6.844, 5.472], [1.352, 1.731, 7.489], [7.906, 3.042, 1.234], [1.895, 7.876, 8.332], [3.299, 4.399, 0.972], [2.815, 6.126, 4.572], [1.234, 2.535, 1.267], [1.274, 6.436, 2.617], [7.128, 8.595, 0.044], [3.969, 1.326, 1.598], [5.023, 2.274, 4.623], [7.76, 6.996, 4.352], [1.513, 0.133, 2.044], [5.541, 3.226, 0.847], [3.488, 7.5, 4.982], [5.76, 2.388, 8.332], [4.545, 0.202, 0.691], [3.677, 1.929, 5.053], [3.092, 4.584, 2.531], [6.533, 7.705, 4.835], [3.776, 4.933, 4.946], [0.298, 4.931, 0.392], [1.146, 6.058, 1.071], [0.72, 2.932, 6.883], [6.404, 4.882, 4.116], [7.652, 5.92, 2.351], [5.978, 2.374, 5.729], [4.039, 6.54, 7.551], [0.682, 4.415, 4.95], [1.368, 8.769, 0.548], [3.123, 6.955, 8.657], [2.646, 1.508, 3.995], [7.234, 5.841, 3.706], [7.872, 0.565, 4.112], [5.797, 6.898, 5.811], [7.375, 2.873, 5.557], [5.2, 2.931, 3.333], [5.447, 5.589, 1.281], [5.778, 4.534, 6.8], [1.385, 3.246, 5.522], [6.092, 7.754, 2.12], [0.333, 4.156, 3.592], [8.061, 2.881, 6.816], [1.033, 7.929, 3.023], [7.545, 7.354, 2.008], [8.81, 1.669, 3.797], [5.052, 6.847, 1.569], [0.232, 3.56, 0.921], [6.018, 0.032, 1.139], [5.726, 8.256, 3.609], [5.311, 3.087, 7.029], [2.672, 6.029, 2.989], [6.838, 5.205, 1.409], [3.915, 7.651, 0.91], [7.955, 1.052, 8.79], [6.43, 1.237, 1.928], [6.54, 3.627, 3.248], [6.758, 3.773, 1.645], [4.923, 0.252, 6.804], [6.773, 5.427, 7.769], [5.16, 2.196, 1.951], [4.748, 4.532, 0.585], [8.046, 7.645, 0.672], [8.359, 8.052, 6.376]], "Si": [[1.938, 8.507, 4.611], [1.159, 8.79, 6.797], [1.765, 3.235, 2.877], [3.251, 5.061, 6.802], [2.911, 2.52, 0.553], [6.92, 7.304, 7.347], [1.07, 4.691, 7.552]]}}, "run_times": ["melt and quenches on learned NEPs in LAMMPS, and an anneal on PET-MAD-S 1.6, 6 runs (100 atoms): 3,994 to 8,562 s each on 4 vCPUs (AMD EPYC, Intel Xeon).", "r²SCAN+rVV10 relaxation in VASP, 6 runs (100 atoms): 240 to 1,024 s each on 16 vCPUs (AMD EPYC, Intel Xeon).", "r²SCAN response to a field in VASP, 2 runs (100 atoms): 946 to 1,347 s each on 16 vCPUs (AMD EPYC).", "r²SCAN+rVV10 force constants in VASP (100 atoms): 928 s on 16 vCPUs (AMD EPYC).", "r²SCAN+rVV10 elastic constants in VASP, 5 runs (100 atoms): 335 to 1,223 s each on 16 vCPUs (AMD EPYC, Intel Xeon).", "HSE06 levels in VASP, 4 runs (100 atoms): 59 to 171 s each on 16 vCPUs (AMD EPYC).", "r²SCAN optical spectrum in VASP, 4 runs (100 atoms): 147 to 346 s each on 16 vCPUs (AMD EPYC, Intel Xeon).", "r²SCAN+rVV10 force constants in VASP, with no result: 562 s on 16 vCPUs (AMD EPYC).", "r²SCAN+rVV10 elastic constants in VASP, with no result: 396 s on 16 vCPUs (AMD EPYC).", "r²SCAN response to a field in VASP, with no result, 2 runs: 125 to 2,790 s each on 16 vCPUs (AMD EPYC)."]}